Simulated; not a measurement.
{"formula": "Ba2LaUO6", "space_group": "I4/m", "property": "relaxed structure and formation energy", "method": {"name": "r²SCAN+U (U = 1 eV on uranium)", "program": "dft", "known_error": "On oxides and halides of Ce and uranium in our tests, it missed measured formation enthalpies by 0.04 eV per atom on average."}, "notes": ["A learned potential took the relaxation's first steps, and DFT finished it. No distortion of lower symmetry was looked for, except any that an order of spins or orbitals brings, so the crystal may be unstable against one.", "The values with spin–orbit coupling rest on a further run, with no atom moved and the spins started along c. All the others leave it out.", "The hull is built from a list of measured and predicted phases of these elements, in the same method. Most of those were relaxed by a learned potential and then loosely by DFT, which in a few left the potential's cell as it was.", "The energies of the metals with a U, and of O₂, F₂ and Cl₂, each have a shift that is fitted to measured formation enthalpies.", "A label such as O1 counts that element's sites, in the structure's order.", "The moments on uranium are the spins alone, without the orbital moment, which opposes the spin and is usually as large or larger. The real moments on uranium, and their order, may be quite different, or they may vanish.", "Uranium has no stable isotope, so this crystal is radioactive.", "Its gap is called direct or indirect in the zone of the magnetic cell, which is twice as large as the crystal's primitive cell and folds its bands.", "The formation energy isn't corrected for spin–orbit coupling.", "In our tests on UO₂, CeO₂ and CeF₃, the gap in r²SCAN+U was about 1 to 3 eV too narrow (against the measured gaps in Chen and Kaltsoyannis, J. Phys. Chem. C 126, 11426, 2022; Lukens et al., Chemical Science, 2023; and Itoh et al., Journal of Luminescence, 2009).", "With spin–orbit coupling a gap in r²SCAN+U is usually too narrow, so it needn't be nearer the real one than the gap without.", "r²SCAN+U can choose the wrong magnetic order, or give one to a crystal that really has none."], "caution": "Some of these results are doubtful; see the notes after them.", "structure": {"cell": {"a": 6.241, "c": 9.056}, "sites": [["Ba", "4d", 0, 0.5, 0.25], ["La", "2a", 0, 0, 0], ["U", "2b", 0, 0, 0.5], ["O", "4e", 0, 0, 0.2619], ["O", "8h", 0.1978, 0.331, 0]], "relaxed_in": "r²SCAN+U (U = 1 eV on uranium)", "before_relaxation": {"source": "a calculated one from the Alexandria database", "space_group": "I4/m", "cell": {"a": 6.283, "c": 9.096}, "sites": [["Ba", "4d", 0, 0.5, 0.25], ["La", "2a", 0, 0, 0], ["U", "2b", 0, 0, 0.5], ["O", "4e", 0, 0, 0.2618], ["O", "8h", 0.2008, 0.3278, 0]]}}, "values": {"formation_energy_eV_per_atom": -3.519, "energy_above_hull_meV_per_atom": 8, "band_gap_eV": 2.75, "gap_is_direct": true, "least_direct_gap_eV": 2.75, "density_g_per_cm3": 7.04, "volume_Å3_per_atom": 17.64, "magnetic_order": "antiferromagnetic", "kind_of_order_is_decided_in_this_method": false, "net_moment_μB_per_formula_unit": 0.0, "band_gap_with_spin_orbit_eV": 2.53, "dimensions_of_bonding": 3, "is_polar": false, "nearest_neighbours_Å": {"U–O": 2.16, "La–O": 2.37, "Ba–O": 2.79}, "neighbours": {"Ba": "8 O (4 at 2.79 and 4 at 3.12 Å) [4 more O at 3.60 Å]", "La": "6 O (2 at 2.37 and 4 at 2.41 Å) [LaO₆ octahedron]", "U": "6 O at 2.16 Å [UO₆ octahedron]", "O1": "1 U at 2.16 Å, 1 La at 2.37 Å and 4 Ba at 3.12 Å", "O2": "1 U at 2.16 Å, 1 La at 2.41 Å and 2 Ba at 2.79 Å"}, "shortest_distances_of_other_pairs_Å": {"Ba–La": 3.86, "Ba–U": 3.86}, "lowest_mixture_of_other_formulas": [{"formula": "Ba2U2O7", "space_group": "Imma", "share_of_atoms": 0.367, "formation_energy_eV_per_atom": -3.538, "structure_is_from": "the Materials Project"}, {"formula": "BaLa2O4", "space_group": "Pnma", "share_of_atoms": 0.35, "formation_energy_eV_per_atom": -3.517, "structure_is_from": "the Materials Project"}, {"formula": "Ba3UO6", "space_group": "P2_1/c", "share_of_atoms": 0.167, "formation_energy_eV_per_atom": -3.296, "structure_is_by_analogy": true}, {"formula": "Ba2UO4", "space_group": "Pbam", "share_of_atoms": 0.117, "formation_energy_eV_per_atom": -3.29, "structure_is_from": "Alexandria"}], "energy_above_that_mixture_meV_per_atom": -57}, "notes_on_the_results": {"notes": ["The lowest orders that were compared lie within 1 meV per magnetic atom of each other, so in this method the crystal would order only below about 10 K, if at all, unless other pairs of spins couple more strongly.", "Through its 8 O, Ba shares edges with 6 Ba, 4 La and 4 U, and corners with 4 Ba. Through its 6 O, La shares edges with 8 Ba, and corners with 6 U. Through its 6 O, U shares edges with 8 Ba, and corners with 6 La.", "The formation energy is relative to bcc Ba, double hcp La, uranium's fitted energy and O₂'s fitted energy.", "The crystal lies 8 meV per atom above another structure of this formula, one built by analogy with a form of Ba₂PrNbO₆, in space group R-3. That structure has a formation energy of −3.526 eV per atom and 17.7 Å³ per atom, and is listed with 10 atoms in its primitive cell. On its own mesh of k-points, that structure's gap is 2.7 eV in r²SCAN+U (a full calculation may find another magnetic order, and a gap that differs by about 1 eV).", "The relaxed crystal is itself among the listed phases, one from Alexandria.", "The magnetic order is undecided, since the lowest states are too close to rank with confidence.", "The gap depends on the order: in r²SCAN+U and on the same k-points, another state, with a net moment of 1.0 μB per formula unit, has a gap that is 0.07 eV narrower.", "Occupations of the f shells' natural orbitals, out of 1 for each spin, with U = 1 eV on uranium: U, majority 1.00, 0.23 × 3, 0.08 × 3 and minority 0.18 × 3, 0.08 × 3, 0.00. These 5f orbitals are found without spin–orbit coupling, which would mix them, so the real states are combinations of them.", "The electrons with a U may settle in several states, and this is the lowest that a search found in this cell."]}, "run_times": {"relaxation_and_ground_state": ["The learned potential PET-OMat, first guess at the structure, which DFT may not use (10 atoms): 7 s on 4 vCPUs (Intel Xeon).", "r²SCAN+U single point, 9 runs: from 7 s (10 atoms, 4×4×4 k-mesh, light settings) to 47 s (10 atoms, 6×6×6 k-mesh, spin-polarised) on 4 vCPUs, summing to 4.0 min.", "r²SCAN+U single point, 2 runs (20 atoms, spin-polarised): 14 s (32 k-points, light settings) and 46 s (108 k-points) on 16 vCPUs (AMD EPYC).", "r²SCAN+U search for the lowest filling of the orbitals, 2 runs (spin-polarised, light settings): 24 s (20 atoms, 12 k-points) and 57 s (10 atoms, 16 k-points) on 4 vCPUs.", "r²SCAN+U relaxation (10 atoms, 4×4×4 k-mesh, spin-polarised, 6 steps): 41 s on 16 vCPUs (AMD EPYC).", "r²SCAN+U single point with band energies, 3 runs (20 atoms, spin-polarised): from 16 s (24 k-points, bands at 11 k-points) to 79 s (108 k-points, bands at 134 k-points) on 16 vCPUs (AMD EPYC), summing to 2.4 min.", "r²SCAN+U+SOC single point with band energies, 2 runs (20 atoms, 24 k-points): 2.7 min (bands at 11 k-points) and 20 min (with a search for the band edges over many further k-points) on 16 vCPUs (AMD EPYC).", "Together these used 7.6 vCPU-hours."]}}